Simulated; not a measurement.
{"series": "Ni(tmeda)* → Ni* + tmeda* (tmeda is tetramethylethylenediamine, C6H16N2) on NiSi₂(111)", "what_changes": "the layer that covers the face", "about": "These values are gathered from the members' own records, and the series may have further members that aren't given here. A pair of members is compared in the methods that have both. The methods disagree on it if two put it in opposite orders, each by more than any stated margin, and it's otherwise too close to tell if one is within that margin. Signs are counted likewise. A percentage is null where the mean size is within the margin. Agreement between methods doesn't show that they're right.", "quantities": [{"quantity": "the top above the reactants, in eV", "methods_and_checks": ["Plane-wave PAW DFT. rev-vdW-DF2 made the structures and vibrations, from starts that learned potentials proposed, and r²SCAN+rVV10, optB88-vdW and RPBE are single points on those structures. optB88-vdW is close kin to rev-vdW-DF2, so their agreement shows little. RPBE has no dispersion, so it binds large fragments too weakly, to the slab and to each other. A star marks what is adsorbed. Energies are electronic, with no zero-point energy unless they say so. PET-MAD ran with D3 dispersion. A covered cell keeps its whole layer, and no barrier to getting through that is counted. Against 15 barriers of small molecules on Ru, Rh, Ir and NiAl, derived from measurements (three are those of functionals that match molecular beams, one of them RPBE), the mean absolute error was 0.41 eV (46% of the mean size) in rev-vdW-DF2, 0.50 (55%) in r²SCAN+rVV10, 0.35 (39%) in optB88-vdW and 0.16 (18%) in RPBE. On average rev-vdW-DF2 put the 7 from the gas 0.56 eV (77%) too low, the 5 splittings on the surface 0.29 eV (31%) too low and the 3 recombinations 0.28 eV (22%) too high. In rev-vdW-DF2, 29 differences between them of over 0.2 eV (0.87 on average) were 58% off, and 86% had the right sign. So rev-vdW-DF2 missed our pass mark (0.2 eV and 25%, with differences under 50% off and 85% right in sign). RPBE met it. Trends between faces are barely tested. No measured case had a halogen, a precursor or a large ligand, or was on Mo or a silicide. That check is of clean faces. Among spectators only two values were checked, water's binding among O on Ru and CO's barrier to burning among O on Rh (with 0.44 of a layer, against the measured 0.5), and the mean absolute error was 0.18 eV (20% of the mean size) in rev-vdW-DF2, 0.33 (37%) in r²SCAN+rVV10, 0.18 (21%) in optB88-vdW and 0.27 (30%) in RPBE. These are too few for a pass."], "members": [{"member": "none", "rev-vdW-DF2": 0.48, "r²SCAN+rVV10": 0.5, "optB88-vdW": 0.46, "RPBE": 0.36}, {"member": "Cl*, 6 in the cell, or 5.2 a nm²", "rev-vdW-DF2": 0.83, "r²SCAN+rVV10": 0.9, "optB88-vdW": 0.82, "RPBE": 0.34}, {"member": "Ni*, 18 in the cell, or 15.6 a nm²", "note": "Its own record lists doubts.", "rev-vdW-DF2": 0.63, "r²SCAN+rVV10": 0.65, "optB88-vdW": 0.7, "RPBE": 0.95}], "agreement": {"margin": 0.05, "all methods but RPBE": {"on_each_member's_sign": {"agree": 3, "disagree": 0}, "on_each_pair's_order": {"agree": 3, "disagree": 0}}, "all methods": {"on_each_member's_sign": {"agree": 3, "disagree": 0}, "on_each_pair's_order": {"agree": 1, "disagree": 1, "too_close_to_tell": 1}}, "r²SCAN+rVV10 against rev-vdW-DF2": {"on_each_member's_sign": {"agree": 3, "disagree": 0}, "on_each_pair's_order": {"agree": 3, "disagree": 0}, "mean_difference": 0.0367, "mean_absolute_difference_as_percent_of_the_mean_size": 5.7, "mean_absolute_difference_in_changes_between_members_as_percent_of_their_mean_size": 14.3}, "optB88-vdW against rev-vdW-DF2": {"on_each_member's_sign": {"agree": 3, "disagree": 0}, "on_each_pair's_order": {"agree": 3, "disagree": 0}, "mean_difference": 0.0133, "mean_absolute_difference_as_percent_of_the_mean_size": 5.2, "mean_absolute_difference_in_changes_between_members_as_percent_of_their_mean_size": 25.7}, "RPBE against rev-vdW-DF2": {"on_each_member's_sign": {"agree": 3, "disagree": 0}, "on_each_pair's_order": {"agree": 1, "disagree": 1, "too_close_to_tell": 1}, "mean_difference": -0.0967, "mean_absolute_difference_as_percent_of_the_mean_size": 47.9, "mean_absolute_difference_in_changes_between_members_as_percent_of_their_mean_size": 231.4}}}]}